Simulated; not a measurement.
{"formula": "BaMnO(BO3)", "space_group": "Pnma", "property": "surface energy and band edges", "of": {"face": "(0 0 1)", "termination": "O, with B at 1.35 Å, 2 O at 2.02 Å, Ba at 2.35 Å and O at 2.66 Å beneath it as cut"}, "method": {"name": "r²SCAN+U (U = 1.7 eV on Mn) on a slab, with HSE06 for the band edges that are marked so", "program": "dft", "known_error": "Magnets with a gap are untested, and on ten faces of other crystals ionisation energies were on average 0.8 eV too low in r²SCAN and 0.4 eV off in HSE06, and up to 1.7 and 1.1 too low. No slab in those tests had a U."}, "notes": ["The slab was started in the crystal's magnetic order, and no other was tried at the face.", "The moments are sizes, for each element's outermost atoms, however deep those lie. Each is within a sphere whose radius is about 0.4 of its atom's shortest bond, so a change in that bond at the face changes the value by that alone.", "The cut isn't flat, but goes round some atoms.", "The cut breaks 20.2 Ba–O (2.55 to 2.86 Å) and 10.1 Mn–O (2.42 Å) bonds per nm², for the two new faces together.", "In the slab's middle, the orbitals that have a U started from the crystal's own filling. Near its faces they went on from a thinner slab's, which had started from that too. The free atoms were slightly shaken. The outer ions' other fillings weren't searched, and one may lie lower.", "The slab is bare and stoichiometric. A learned potential (PET-OMat) chose its cut and starting positions, from which r²SCAN+U relaxed it, with its middle held. A reconstruction may have been missed.", "The remaining notes are on the crystal's structure and ground state.", "In our tests on oxides, the gap in r²SCAN with a U missed measured ones by 0.5 eV on average, and was about as often too wide as too narrow.", "r²SCAN+U can choose the wrong magnetic order, or give one to a crystal that really has none."], "caution": "Some of these results are doubtful; see the notes after them.", "values": {"surface_energy_J_per_m2": 0.8, "ionisation_energy_eV": 4.82, "electron_affinity_eV": 2.85, "ionisation_energy_hse06_eV": 5.65, "electron_affinity_hse06_eV": 2.22, "gap_at_face_eV": 1.98, "tensile_surface_stress_averaged_over_directions_N_per_m": 1.0, "outer_atoms_move_out_from_slab_middle_A": {"O": -2.06}, "moment_within_spheres_of_topmost_atoms_μB": {"Mn": 3.25}, "their_moment_within_spheres_in_the_crystal_μB": {"Mn": 3.29}}, "structure": {"cell": {"a": 6.45, "b": 6.137, "c": 9.028}, "sites": [["Ba", "4c", 0.0111, 0.25, 0.3693], ["Mn", "4a", 0, 0, 0], ["B", "4c", 0.2876, 0.25, 0.7414], ["O", "4c", 0.2477, 0.25, 0.8909], ["O", "4c", 0.406, 0.25, 0.4035], ["O", "8d", 0.1924, 0.5532, 0.1666]], "relaxed_in": "r²SCAN+U (U = 1.7 eV on Mn)", "starting_structure": "a guess, made by putting other elements into another crystal's structure, and relaxing or resizing it with learned potentials", "slab": {"atoms": 84, "thickness_A": 27.1, "surface_cell": {"a": 6.14, "b": 6.45, "gamma": 90.0}}}, "ground_state": {"method": "r²SCAN+U", "program": "dft", "energy_above_hull_meV_per_atom": 0, "magnetic_order": "ferromagnetic", "kind_of_order_is_decided_in_this_method": false}, "notes_on_the_results": {"notes": ["Relaxing moves O atoms by up to 2.6 Å, so the values are of a face that has rearranged, and may no longer end as it was cut.", "In HSE06 the crystal and the slab may have their open shells in different states, so its band edges are less sure.", "The remaining notes are on the crystal's structure and ground state.", "The magnetic order is undecided, since the lowest states are too close to rank with confidence.", "The gap depends on the order: in r²SCAN+U and on the same k-points, another state, with opposed spins and no net moment, has a gap that is 0.19 eV wider."]}, "run_times": {"this_property": ["The learned potential PET-OMat, first guess at the structure, which DFT may not use (28 atoms): 11 s on 4 vCPUs (AMD EPYC).", "The learned potential PET-OMat, screening and relaxations of candidate slabs, 4 runs: from 78 s (at most 96 atoms, 1 face) to 8.4 min (at most 96 atoms, 9 faces) on 16 vCPUs (AMD EPYC), summing to 20 min.", "r²SCAN+U relaxation in a fixed cell, 9 runs (spin-polarised): from 37 s (28 atoms, 48 k-points, 6 steps) to 4.1 min (84 atoms, 9 k-points, cell with vacuum, 7 steps) on 16 vCPUs, summing to 16 min.", "r²SCAN+U single point, 11 runs (spin-polarised): from 11 s (28 atoms, 48 k-points) to 3.6 min (84 atoms, 8 k-points, cell with vacuum) on 16 vCPUs, summing to 13 min.", "r²SCAN+U single point (28 atoms, 40 k-points, spin-polarised): 54 s on 4 vCPUs (Intel Xeon).", "r²SCAN+U single point with band energies, 3 runs (84 atoms, spin-polarised, cell with vacuum): from 3.1 min (12 k-points, bands at 17 k-points) to 3.5 min (16 k-points, bands at 20 k-points) on 16 vCPUs (AMD EPYC), summing to 9.7 min.", "r²SCAN+U single point with band energies (28 atoms, 24 k-points, bands at 1 k-point, spin-polarised): 38 s on 4 vCPUs (Intel Xeon).", "HSE06 single point (28 atoms, 24 k-points, spin-polarised): 60 s on 16 vCPUs (Intel Xeon).", "HSE06 single point, 3 runs (56 atoms, 4 k-points, spin-polarised, cell with vacuum): 35 to 87 min each on 16 vCPUs, summing to 2.9 h.", "Together these used 63 vCPU-hours.", "These runs were for 3 cuts of its faces together."]}}